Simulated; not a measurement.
{"formula": "La3CuSnS7", "space_group": "P6_3", "property": "band gap under pressure", "method": {"name": "r²SCAN, from cells of slightly less and more volume with the shape and atoms relaxed, at 0 K", "program": "dft", "known_error": "In our tests of r²SCAN on nine mostly stiff crystals without moments, the gap's dE/d ln V was on average 1.0 eV from the measured one and its dE/dP 7 meV per GPa, though a soft crystal's error per GPa can be many times that."}, "notes": ["The slopes leave out spin–orbit coupling, which can change them.", "The remaining notes are on the crystal's structure and ground state.", "r²SCAN puts Cu's and Ag's filled d levels too high, so such a compound's gap is typically 0.6 to 1.1 eV too narrow, and can close."], "structure": {"cell": {"a": 10.334, "c": 6.137}, "sites": [["La", "6c", 0.1352, 0.3569, 0], ["Cu", "2a", 0, 0, 0.0492], ["Sn", "2b", "1/3", "2/3", 0.4246], ["S", "2b", "1/3", "2/3", 0.8091], ["S", "6c", 0.0917, 0.5743, 0.2602], ["S", "6c", 0.0962, 0.2489, 0.5345]], "relaxed_in": "r²SCAN", "starting_structure": "a calculated one from the Materials Project"}, "values": {"gap_slope_with_pressure_meV_per_GPa": 22.8, "gap_slope_with_log_volume_eV": -1.28, "least_direct_gap_slope_with_log_volume_eV": -1.51, "hydrostatic_bulk_modulus_GPa": 56.0}, "ground_state": {"method": "r²SCAN", "program": "dft", "energy_above_hull_meV_per_atom": 0, "band_gap_eV": 2.11, "band_gap_with_spin_orbit_eV": 2.09, "magnetic_order": "none"}, "notes_on_the_results": {"notes": ["With 2% less and more volume (steps of 0.02 in ln V), and the shape and atoms relaxed, the pressure changes by +1.20 and −1.03 GPa, which is a bulk modulus of 56.0 GPa. Each 1% of volume changes a by 0.19% and c by 0.62%.", "The r²SCAN gap changes by +26 meV when squeezed and by −25 meV when stretched, so dE/d ln V is −1.28 eV and dE/dP is 22.8 meV per GPa.", "The least direct gap changes by +31 meV when squeezed and by −29 meV when stretched, so its dE/d ln V is −1.51 eV and its dE/dP is 26.9 meV per GPa."]}, "run_times": {"this_property": ["r²SCAN relaxation in a fixed cell, 7 runs (24 atoms, 96 k-points): from 21 s (1 step) to 56 s (5 steps) on 16 vCPUs (AMD EPYC), summing to 4.1 min.", "r²SCAN single point with band energies, 3 runs (24 atoms, 36 k-points, bands at 35 k-points): 26 to 33 s each on 16 vCPUs (AMD EPYC), summing to 89 s.", "Together these used 89 vCPU-minutes."]}}